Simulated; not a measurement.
{"material": "amorphous Al₀.₇Hf₀.₃O₁N₀.₄₃ on 4H-SiC", "family": "amorphous insulators on GaN and silicon carbide", "design": {"channel": "4H-SiC", "host": "Al", "guest": "Hf", "share": 0.3, "nitrogen": 0.3}, "what": "one cell of amorphous Al₀.₇Hf₀.₃O₁N₀.₄₃", "formula": "Al35Hf15N21O51", "method": "Quenched from the melt with the learned potential PET-MAD, which also gave the vibrations, and relaxed with its cell in r²SCAN (our DFT code). The gap with vibrations is from one snapshot, so its difference from the gap at rest is noisy. A gap is at Γ. It passes over one filled level for every 20 anions, and up to as many empty ones that are spread over fewer than ten atoms. Our DFT code is version 0.2.0, and VASP is version 6.6.1, in our patched build r10. PET-MAD gives forces in two ways, as the gradient of its energy and by a quicker direct prediction, which needn't agree with it. This cell was quenched with the gradient, and the glasses in the method's own check against measurements with the direct forces. The optical permittivity is from r²SCAN in VASP.", "check_against_measurements": {"summary": "Barriers for holes were compared with 18 photoemission values from three groups, mostly of simple oxides on GaN. A change of insulator within one group's values was 0.63 eV off, against 1.03 eV for predicting no change, but among the metal oxides alone it was hardly better than predicting no change. Barriers for electrons failed the same check (1.6 eV off, no better than no change), and oxynitrides, the interface's own dipole and the other properties are unchecked.", "properties": {"barrier for holes": {"bar": "missed, with an error in a change of 0.63 eV, where 0.5 was allowed and predicting no change gives 1.03", "least_change_taken_as_resolved": "0.65 eV"}}, "failed": {"barrier for electrons": "an error in a change of 1.63 eV, against a bar of 0.50 and 1.60 for predicting no change"}}, "known_limit": "Against 12 measured cases on GaN and SiC, ten of this method's conduction edges were within about 0.8 eV, as often high as low. MgO's was about 3 eV too low, and that of an oxide of Al and Ti 1.5 eV too high. So a change in the barrier for electrons between insulators was no better than predicting none.", "caveats": ["By our own rule, a cell is partly crystallised if its cations' strongest Bragg peak is over half a perfect crystal's. Glassy ones have 0.15 to 0.4 of it, and some lie between.", "The hybrid's gaps of these glasses can miss those of real films by about 2 eV either way. Silica's is 9.9 eV against a measured 8.9 (Afanas'ev and Stesmans, 2000), and MgO's barriers on GaN are 2.3 eV for holes and 0.1 for electrons, against a measured 1.2 and 2.8 (Supardan and colleagues, 2019)."], "quench_ps": 14.1, "partly_crystallised": false, "density_g_cm3": 5.55, "optical_permittivity_zz": 3.92, "gap_ev": {"r2scan": 3.707, "hse06": 4.539, "dielectric_dependent_pbe0": 5.315, "dielectric_dependent_pbe0_with_vibrations": 5.247}, "cations": {"Al": {"anions_around": 4.486, "median_bond_angstrom": 1.856}, "Hf": {"anions_around": 6.2, "median_bond_angstrom": 2.128}}, "largest_force_left_ev_angstrom": 0.035, "structure_from_learned_potential": {"lattice_angstrom": [[11.222, 0.0, 0.0], [0.0, 11.222, 0.0], [0.0, 0.0, 11.222]], "sites_fractional": [["Al", 0.7013, 0.3603, 0.3112], ["Al", 0.9811, 0.6228, 0.3655], ["O", 0.4415, 0.0721, 0.7052], ["Al", 0.461, 0.5355, 0.6796], ["N", 0.0538, 0.504, 0.2748], ["N", 0.1593, 0.3545, 0.5555], ["N", 0.8025, 0.8974, 0.3455], ["Al", 0.0393, 0.1178, 0.2808], ["Hf", 0.6232, 0.0373, 0.6497], ["N", 0.7596, 0.3567, 0.8326], ["Al", 0.3961, 0.7355, 0.1853], ["N", 0.9509, 0.0243, 0.1659], ["Al", 0.6043, 0.3257, 0.7647], ["N", 0.5716, 0.0802, 0.4541], ["N", 0.7009, 0.9791, 0.0195], ["N", 0.6033, 0.0293, 0.2167], ["Al", 0.2146, 0.5184, 0.2536], ["Hf", 0.7639, 0.5395, 0.793], ["N", 0.827, 0.665, 0.4088], ["Hf", 0.0923, 0.8109, 0.8916], ["O", 0.6207, 0.2233, 0.6454], ["O", 0.3805, 0.1434, 0.2412], ["O", 0.0195, 0.2667, 0.2143], ["O", 0.1789, 0.0728, 0.1937], ["Hf", 0.4727, 0.5612, 0.3671], ["Hf", 0.4186, 0.8438, 0.4644], ["O", 0.5508, 0.2951, 0.3288], ["O", 0.7654, 0.2092, 0.0269], ["Al", 0.7068, 0.1057, 0.9125], ["O", 0.1393, 0.1962, 0.0187], ["O", 0.1123, 0.0012, 0.9066], ["Al", 0.307, 0.0041, 0.2564], ["Al", 0.0688, 0.1991, 0.5705], ["O", 0.2482, 0.6625, 0.1818], ["O", 0.0685, 0.6081, 0.5027], ["Al", 0.4069, 0.714, 0.9116], ["O", 0.7943, 0.5371, 0.9924], ["N", 0.9218, 0.8544, 0.83], ["Al", 0.3337, 0.1504, 0.625], ["Al", 0.2172, 0.5369, 0.0005], ["O", 0.5813, 0.1928, 0.8685], ["O", 0.2322, 0.4296, 0.1238], ["O", 0.8977, 0.3905, 0.372], ["Al", 0.1976, 0.519, 0.5245], ["O", 0.782, 0.9625, 0.5864], ["Al", 0.9521, 0.5551, 0.97], ["O", 0.8603, 0.5037, 0.6244], ["Al", 0.9335, 0.3995, 0.1956], ["O", 0.0147, 0.7532, 0.2675], ["O", 0.9704, 0.4081, 0.0322], ["N", 0.0825, 0.6436, 0.0063], ["N", 0.6604, 0.6819, 0.8784], ["Hf", 0.9624, 0.6676, 0.6499], ["Al", 0.0889, 0.024, 0.0637], ["O", 0.7752, 0.3936, 0.1706], ["Al", 0.0583, 0.3461, 0.3598], ["O", 0.1638, 0.4242, 0.8906], ["O", 0.2784, 0.819, 0.5865], ["O", 0.7252, 0.7212, 0.1486], ["Al", 0.2737, 0.7124, 0.7085], ["Al", 0.0637, 0.3139, 0.9503], ["Al", 0.6521, 0.9649, 0.3622], ["O", 0.0076, 0.1975, 0.4208], ["Al", 0.2878, 0.3226, 0.4479], ["N", 0.3045, 0.4837, 0.3922], ["Al", 0.1091, 0.7281, 0.1435], ["Al", 0.4436, 0.4207, 0.9523], ["O", 0.535, 0.8798, 0.592], ["O", 0.9359, 0.5839, 0.818], ["O", 0.5911, 0.8134, 0.3676], ["O", 0.1159, 0.7112, 0.7371], ["N", 0.6502, 0.9168, 0.791], ["O", 0.122, 0.8659, 0.0748], ["O", 0.0032, 0.2371, 0.8294], ["N", 0.292, 0.5504, 0.6538], ["O", 0.4913, 0.7767, 0.0358], ["N", 0.3716, 0.5659, 0.9643], ["O", 0.7778, 0.1973, 0.3167], ["O", 0.447, 0.6841, 0.7538], ["O", 0.2142, 0.1182, 0.5297], ["Hf", 0.6088, 0.7649, 0.7083], ["Al", 0.8604, 0.2488, 0.7541], ["N", 0.2514, 0.1962, 0.7666], ["Hf", 0.2568, 0.3834, 0.7414], ["Hf", 0.1327, 0.9385, 0.5306], ["Hf", 0.2581, 0.2486, 0.1446], ["O", 0.7083, 0.3419, 0.4796], ["O", 0.0569, 0.9796, 0.3722], ["Hf", 0.7758, 0.0894, 0.1612], ["Hf", 0.623, 0.6179, 0.0508], ["O", 0.2961, 0.9522, 0.4015], ["O", 0.4939, 0.6081, 0.1919], ["O", 0.7976, 0.104, 0.7806], ["O", 0.5916, 0.435, 0.0082], ["O", 0.6457, 0.5105, 0.3489], ["O", 0.618, 0.4832, 0.6866], ["O", 0.4302, 0.0242, 0.989], ["O", 0.409, 0.2645, 0.5303], ["O", 0.2798, 0.789, 0.8572], ["Al", 0.1095, 0.114, 0.799], ["Al", 0.8262, 0.8253, 0.5049], ["O", 0.3807, 0.2825, 0.0103], ["N", 0.9789, 0.8364, 0.5684], ["Hf", 0.7575, 0.8439, 0.913], ["N", 0.4389, 0.3831, 0.7856], ["Al", 0.9519, 0.9014, 0.2825], ["O", 0.9084, 0.2498, 0.6042], ["Al", 0.7302, 0.7505, 0.3016], ["Al", 0.5741, 0.2462, 0.4954], ["Al", 0.7445, 0.3717, 0.0074], ["Al", 0.5305, 0.9473, 0.0851], ["N", 0.7621, 0.706, 0.6347], ["N", 0.0464, 0.0516, 0.6612], ["O", 0.381, 0.7145, 0.3526], ["O", 0.3933, 0.8944, 0.1891], ["O", 0.5237, 0.6071, 0.5354], ["Al", 0.9108, 0.9546, 0.6899], ["Hf", 0.7255, 0.548, 0.5175], ["O", 0.2087, 0.2833, 0.3208], ["Al", 0.8506, 0.2617, 0.4551], ["Al", 0.5248, 0.1426, 0.2996], ["Hf", 0.4094, 0.1489, 0.8759]]}, "structure_after_r2scan": {"lattice_angstrom": [[11.145, 0.198, 0.096], [0.198, 11.117, 0.079], [0.096, 0.079, 11.432]], "sites_fractional": [["Al", 0.7097, 0.3686, 0.3149], ["Al", 0.9832, 0.6284, 0.3682], ["O", 0.4382, 0.0784, 0.7083], ["Al", 0.4621, 0.5396, 0.6612], ["N", 0.0492, 0.5046, 0.2777], ["N", 0.1362, 0.3542, 0.5244], ["N", 0.8055, 0.9064, 0.3465], ["Al", 0.05, 0.1181, 0.2826], ["Hf", 0.6157, 0.04, 0.6457], ["N", 0.7616, 0.3578, 0.8321], ["Al", 0.3996, 0.725, 0.1748], ["N", 0.9603, 0.0277, 0.1708], ["Al", 0.6109, 0.3236, 0.7677], ["N", 0.5753, 0.0963, 0.4562], ["N", 0.7042, 0.9815, 0.0245], ["N", 0.6099, 0.0467, 0.2232], ["Al", 0.2122, 0.5164, 0.2552], ["Hf", 0.7624, 0.5422, 0.789], ["N", 0.8297, 0.6749, 0.4152], ["Hf", 0.0886, 0.8113, 0.8912], ["O", 0.6224, 0.2256, 0.6479], ["O", 0.3885, 0.143, 0.2408], ["O", 0.0236, 0.268, 0.2185], ["O", 0.1917, 0.0621, 0.1921], ["Hf", 0.4754, 0.5393, 0.3535], ["Hf", 0.4254, 0.8178, 0.4656], ["O", 0.5435, 0.3194, 0.3329], ["O", 0.7734, 0.2101, 0.0271], ["Al", 0.7179, 0.1072, 0.9155], ["O", 0.1381, 0.1897, 0.0238], ["O", 0.1123, 0.0016, 0.9043], ["Al", 0.326, 0.9972, 0.2548], ["Al", 0.0668, 0.2012, 0.5664], ["O", 0.2473, 0.6581, 0.1746], ["O", 0.07, 0.6135, 0.5026], ["Al", 0.3919, 0.6891, 0.9009], ["O", 0.7925, 0.5384, 0.9868], ["N", 0.9188, 0.8551, 0.8275], ["Al", 0.3293, 0.1625, 0.6317], ["Al", 0.1998, 0.5281, 0.0076], ["O", 0.5898, 0.1883, 0.8689], ["O", 0.2296, 0.4262, 0.129], ["O", 0.8868, 0.3898, 0.37], ["Al", 0.1929, 0.51, 0.5232], ["O", 0.7812, 0.971, 0.5875], ["Al", 0.9512, 0.5492, 0.963], ["O", 0.8625, 0.506, 0.6216], ["Al", 0.9327, 0.4016, 0.1998], ["O", 0.0172, 0.7563, 0.2683], ["O", 0.9576, 0.4012, 0.0359], ["N", 0.0699, 0.6439, 0.0102], ["N", 0.6591, 0.6865, 0.8779], ["Hf", 0.962, 0.6705, 0.6486], ["Al", 0.0974, 0.0239, 0.0631], ["O", 0.7728, 0.3994, 0.1707], ["Al", 0.0566, 0.3467, 0.3686], ["O", 0.1391, 0.4243, 0.9033], ["O", 0.274, 0.8084, 0.5827], ["O", 0.7119, 0.7226, 0.158], ["Al", 0.2664, 0.7063, 0.7049], ["Al", 0.0539, 0.3043, 0.9553], ["Al", 0.6524, 0.9769, 0.3667], ["O", 0.0016, 0.191, 0.4207], ["Al", 0.2816, 0.3161, 0.4429], ["N", 0.3005, 0.4791, 0.3895], ["Al", 0.1053, 0.728, 0.1413], ["Al", 0.4494, 0.4123, 0.9574], ["O", 0.5285, 0.8834, 0.5922], ["O", 0.9341, 0.5798, 0.814], ["O", 0.5949, 0.8256, 0.3751], ["O", 0.1106, 0.7053, 0.7395], ["N", 0.6481, 0.9233, 0.7908], ["O", 0.1246, 0.863, 0.0688], ["O", 0.0004, 0.2345, 0.8332], ["N", 0.2897, 0.5395, 0.6509], ["O", 0.4685, 0.7313, 0.0248], ["N", 0.3401, 0.537, 0.928], ["O", 0.7746, 0.2028, 0.3163], ["O", 0.4429, 0.6774, 0.7462], ["O", 0.2207, 0.119, 0.5327], ["Hf", 0.6036, 0.7714, 0.7148], ["Al", 0.8638, 0.2477, 0.7536], ["N", 0.2481, 0.213, 0.7701], ["Hf", 0.2734, 0.4048, 0.7794], ["Hf", 0.1358, 0.9381, 0.5323], ["Hf", 0.2573, 0.2426, 0.1463], ["O", 0.7036, 0.3461, 0.4816], ["O", 0.0678, 0.977, 0.373], ["Hf", 0.783, 0.0945, 0.1655], ["Hf", 0.6266, 0.6167, 0.0536], ["O", 0.3159, 0.9406, 0.397], ["O", 0.49, 0.5801, 0.1819], ["O", 0.8117, 0.0999, 0.786], ["O", 0.5938, 0.4351, 0.0088], ["O", 0.6577, 0.523, 0.3495], ["O", 0.6166, 0.487, 0.6812], ["O", 0.4366, 0.0333, 0.9935], ["O", 0.4042, 0.2755, 0.5363], ["O", 0.2735, 0.7824, 0.8494], ["Al", 0.1125, 0.1167, 0.7964], ["Al", 0.8279, 0.8344, 0.506], ["O", 0.3806, 0.2802, 0.0139], ["N", 0.98, 0.842, 0.5712], ["Hf", 0.7543, 0.8462, 0.9097], ["N", 0.4511, 0.3691, 0.7965], ["Al", 0.9583, 0.907, 0.2875], ["O", 0.9042, 0.2489, 0.6038], ["Al", 0.7319, 0.7576, 0.306], ["Al", 0.5708, 0.2567, 0.5035], ["Al", 0.7532, 0.3737, 0.0084], ["Al", 0.5411, 0.9752, 0.0956], ["N", 0.7562, 0.7097, 0.6356], ["N", 0.0502, 0.0535, 0.662], ["O", 0.3962, 0.7053, 0.3356], ["O", 0.4174, 0.8892, 0.1786], ["O", 0.5103, 0.6096, 0.5213], ["Al", 0.9078, 0.9654, 0.6946], ["Hf", 0.7283, 0.5524, 0.5169], ["O", 0.2095, 0.2709, 0.3185], ["Al", 0.8472, 0.2579, 0.4566], ["Al", 0.5279, 0.1614, 0.3061], ["Hf", 0.4149, 0.1545, 0.8743]]}, "run_times": ["r²SCAN and HSE06 on the channel's crystal in our DFT code (8 atoms): 8 s on 16 vCPUs (Intel Xeon).", "melt and quench of the insulator on the channel with PET-MAD, 10 runs (293 atoms): 1,330 to 4,044 s each on 16 vCPUs (AMD EPYC).", "r²SCAN relaxation of the stack in our DFT code, 10 runs (389 atoms): 214 to 770 s each on 16 vCPUs (AMD EPYC, Intel Xeon).", "melt, quench and vibrations of the glass with PET-MAD, on its energy's gradient, 6 runs (122 atoms): 3,407 to 4,444 s each on 4 vCPUs (AMD EPYC).", "r²SCAN relaxation of the glass in our DFT code, 6 runs (122 atoms): 259 to 600 s each on 16 vCPUs (AMD EPYC, Intel Xeon).", "levels of the glass in our DFT code, once with HSE06 and twice with dielectric-dependent PBE0, 6 runs (122 atoms): 296 to 599 s each on 16 vCPUs (AMD EPYC, Intel Xeon)."]}